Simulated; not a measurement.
{"formula": "In3SbS2", "space_group": "Pmn2_1", "property": "lattice thermal conductivity", "of": {"temperature_K": 300}, "method": {"name": "the phonons' Boltzmann equation with three-phonon, four-phonon and isotope scattering but none by electrons, and wave-like tunnelling between branches, on forces from r²SCAN+rVV10", "program": "The DFT code, phono3py 4.13 and FourPhonon 1.3, with our own scripts for the force constants", "known_error": "In our tests near 300 K, some in PBEsol, crystals that were too anharmonic for this method or had imaginary modes came out at 0.3 to 4 times the measured value."}, "notes": ["The crystal is taken as perfectly ordered, and any mixing of its elements on one kind of site, as in a solid solution, would usually lower the conductivity, and greatly if their masses differ widely.", "An element's sites are numbered in the order in which the structure lists them.", "The supercells' electrons are smeared by 0.2 eV, which weakens any anomaly that comes from the Fermi surface.", "Wavevectors q are in the reciprocal axes of the conventional cell.", "The values leave out spin–orbit coupling."], "caution": "Some of these results are doubtful; see the notes after them.", "values": {"conductivity_W_per_m_K": null}, "structure": {"cell": {"a": 4.13, "b": 17.005, "c": 4.192}, "sites": [["In", "2a", 0, 0.0777, 0], ["In", "2a", 0, 0.4223, 0.0525], ["In", "2a", 0, 0.7422, 0.0868], ["Sb", "2a", 0, 0.2458, 0.091], ["S", "2a", 0, 0.5788, 0.0844], ["S", "2a", 0, 0.9282, 0.0879]], "relaxed_in": "r²SCAN+rVV10", "starting_structure": "a calculated one from the Alexandria database"}, "ground_state": {"method": "r²SCAN+rVV10", "program": "dft", "energy_above_hull_meV_per_atom": 101, "magnetic_order": "none"}, "notes_on_the_results": {"notes": ["The conductivity isn't settled, since at 300 K the calculated widths of its phonons are on average 18.4% of their frequencies, counting none as over 100%, and we trust this perturbation theory only up to 8%. Without four-phonon scattering, whose calculated rates are unsure once they are so high, the mean width would be 11.1%. The fitted force constants give no imaginary phonon.", "The solution itself came to 0.59 W/(m K), as a mean over directions. That and the figures below may be far off, and count as no values. In our tests, crystals that were too anharmonic mostly came out at 0.4 to 0.9 times their measured conductivities, but CuI at 4 times. The force constants were fitted to the forces in 118 randomly displaced supercells, without the long-range forces of Born charges, which need a gap.", "By direction, the solution came to 0.70 W/(m K) along a, 0.43 along b and 0.62 along c.", "In r²SCAN+rVV10 the crystal has no gap, or one of under 0.1 eV. Heat that electrons carry, which is most of a good metal's, is left out, and so is their scattering of phonons. In our test, InAs, InSb and black phosphorus, whose calculated gaps are under 0.1 eV, came within 13% of their measured conductivities. Cu, TiC and θ-TaN came within 15% of the lattice's part in published calculations that have that scattering, but W was 4 times as high. Al was about 2 to 3.5 times as high as published even without it. TiN, HfN, TaC and NbC, which were checked for their high values, were 4 to 9 times as high as published lattice parts.", "The heat capacity is 1.63 MJ/(m³ K). In displacements as large as classical thermal motion's, the cubic forces are 26% of the harmonic ones. The strongest bonds set that figure, which says little of a loosely held atom. Over all the modes, most of which carry little heat, the phonons' widths are on average 18.4% of their frequencies, and would be 11.1% without four-phonon scattering. Four-phonon collisions make 37% of the scattering of those that carry the heat.", "Half of the heat is carried by phonons below 69 cm⁻¹, and nine tenths below 154, in a spectrum that reaches 254. Half is carried by free paths of over 1.2 nm, in modes that hold 5.1% of the heat capacity. Half is carried by phonons that are faster than 1.7 km/s, and half by those that live longer than 0.74 ps. These medians follow whichever modes still carry the heat, so more scattering can raise them.", "By frequency, in steps of 20 cm⁻¹ from zero, the shares of the heat are 16, 13, 11, 22, 13, 7, 4, 4 and 4%, with 4% above 180. By branch, counted from the lowest at each wavevector, the first 6 carry 7, 14, 4, 2, 3 and 2%, and the other 30 together 68%.", "These are the 8 modes with the largest shares of the heat on this mesh of 765 wavevectors, each with its number of equivalent wavevectors, its frequency, speed and lifetime, and their joint share: branch 2 at q = (1/17, 0, 0), ×2, 8 cm⁻¹, 1.7 km/s, 43 ps, 2.3%; branch 2 at q = (1/17, 0, 1/15), ×4, 13 cm⁻¹, 1.8 km/s, 20 ps, 2.2%; branch 2 at q = (0, 0, 1/15), ×2, 10 cm⁻¹, 1.8 km/s, 22 ps, 1.5%; branch 1 at q = (0, 1/3, 0), ×2, 11 cm⁻¹, 1.6 km/s, 19 ps, 1.5%; branch 2 at q = (2/17, 0, 1/15), ×4, 19 cm⁻¹, 1.7 km/s, 11 ps, 1.0%; branch 2 at q = (0, 1/3, 0), ×2, 12 cm⁻¹, 1.7 km/s, 12 ps, 0.9%; branch 2 at q = (1/17, 0, 2/15), ×4, 21 cm⁻¹, 1.7 km/s, 9.3 ps, 0.8%; branch 5 at q = (1/17, 1/3, 0), ×4, 29 cm⁻¹, 3.0 km/s, 2.0 ps, 0.8%. The modes nearest Γ also stand for the longer waves that the mesh misses, so their shares, and those of the lowest frequencies, depend on the mesh. The four-phonon rates are sampled at random, so the lifetime and share of a mode that is scattered mostly that way can be far off.", "It would be 44% higher without four-phonon scattering, the same with one isotope of each element, and 2% lower by relaxation times, which treat every collision as resisting the flow. Tunnelling between modes gives 46% of it, or 0.27 W/(m K), which is left out of the shares of the heat above. Our own correction for the longest sound waves, which phono3py's mesh samples poorly, gives 3% of the conductivity. In grains of 100 nm, whose walls scatter every phonon, it is 0.57 W/(m K), or 97% as much. That includes 0.27 W/(m K) of tunnelling, which was calculated again with the walls' scattering added to the modes' widths. Of the heat in those grains, tunnelling aside, half is carried below 70 cm⁻¹ and nine tenths below 156, and the lowest three branches carry 22%. With tunnelling, the conductivity within such a grain is 0.68 W/(m K) along a, 0.42 along b and 0.61 along c. Tunnelling isn't calculated again for the mean values without four-phonon scattering and with one isotope of each element, but is held at 0.27 W/(m K).", "By the fitted force constants, the lowest optical mode at Γ is 24 cm⁻¹, moving the atoms mostly along c, with 93% of its kinetic energy on In (64% on In2 and 26% on In1); and the lowest mode of the waves that double the cell, at q = (0, 1/2, 0), is 16 cm⁻¹, moving the atoms mostly along a, with 65% of its kinetic energy on In (45% on In1 and 20% on In3), 23% on Sb and 11% on S (11% on S2). Under 40 cm⁻¹ the fit can be off by tens of cm⁻¹, and can hide a weak instability. A mode can be low because its atoms are heavy, so these shares needn't show which atom is held most loosely.", "At 300 K its phonons are strongly damped. Heat then also shifts their frequencies, which is left out, and can change the value by a third or more.", "A separate calculation of its harmonic spectrum, by frozen waves, found no imaginary mode at its own wavevectors."]}, "run_times": {"this_property": ["Drawing of randomly displaced supercells: 2 s on 4 vCPUs (AMD EPYC).", "r²SCAN+rVV10 single point, 122 runs: from 21 s (36 atoms, 30 k-points) to 73 s (60 atoms, 36 k-points) on 16 vCPUs (AMD EPYC), summing to 85 min.", "phono3py and FourPhonon, phonon Boltzmann transport with three-phonon scattering and randomly sampled four-phonon processes, after a fit of force constants to given forces (12 atoms, 765 three-phonon q-points): 6.6 min on 16 vCPUs (AMD EPYC).", "Together these used 25 vCPU-hours."]}}